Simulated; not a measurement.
{"formula": "Na3NiPd2O6", "space_group": "C2/m", "property": "band gap", "method": {"name": "HSE06, without phonons or spin–orbit coupling", "program": "dft", "known_error": "In our tests on 44 magnetic insulators of 3d metals, HSE06 missed the measured gap, mostly an edge of absorption, by 0.7 eV on average, and was usually too wide."}, "notes": ["Whether the gap is direct is judged in the zone of the magnetic cell, which is twice as large as the crystal's primitive cell and folds its bands.", "The remaining notes are on the crystal's structure and ground state.", "r²SCAN+U can choose the wrong magnetic order, or give one to a crystal that really has none."], "caution": "Some of these results are doubtful; see the notes after them.", "values": {"band_gap_eV": 0.7, "gap_type": "direct", "least_direct_gap_eV": 0.7, "sizes_of_the_largest_moments_within_atomic_spheres_μB": {"Ni": 1.71, "Pd": 0.31}}, "structure": {"cell": {"a": 5.297, "b": 9.468, "c": 5.482, "beta": 108.52}, "sites": [["Na", "2a", 0, 0, 0], ["Na", "4g", 0, 0.3354, 0], ["Ni", "2d", 0, 0.5, 0.5], ["Pd", "4h", 0, 0.1679, 0.5], ["O", "4i", 0.2281, 0, 0.7013], ["O", "8j", 0.242, 0.3328, 0.7048]], "relaxed_in": "r²SCAN+U (U = 2.4 eV on Ni)", "starting_structure": "a calculated one from the Alexandria database"}, "ground_state": {"method": "r²SCAN+U", "program": "dft", "energy_above_hull_meV_per_atom": 37, "band_gap_eV": 0.08, "magnetic_order": "antiferromagnetic"}, "notes_on_the_results": {"notes": ["Those differ slightly, which adds to the error of any difference between the runs, and can by itself fail a check.", "HSE06 can hold up moments and open a false gap in a compound of a 4d or 5d metal that is really a metal, as many ruthenates and molybdates are."]}, "run_times": {"this_property": ["HSE06 single point with band energies, 3 runs (24 atoms, 30 k-points, spin-polarised): from 86 s (bands at 6 k-points) to 88 s (bands at 7 k-points) on 16 vCPUs (Intel Xeon), summing to 4.3 min.", "PBEsol+U single point, 5 runs (24 atoms, 12 k-points, spin-polarised): 7 to 21 s each on 4 vCPUs (Intel Xeon), summing to 57 s.", "PBEsol+U search for the lowest filling of the orbitals (24 atoms, 12 k-points, spin-polarised, light settings): 69 s on 4 vCPUs (Intel Xeon).", "PBEsol+U single point (24 atoms, 12 k-points, spin-polarised): 16 s on 4 vCPUs (Intel Xeon).", "Together these used 79 vCPU-minutes."]}}